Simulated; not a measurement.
{"subject": "A step of wet etching: the Ga–O bond of Ga(OH)₂(H₂O)–OZn(OH)(H₂O)₂, attacked in water by F⁻, with 3 further water molecules", "context": "The cluster is a free molecule that stands for one site of an oxide of In, Ga, Zn or Sn, such as IGZO or ITO, with no lattice to hold it. A metal starts with at most four neighbours here, fewer than it has in many solids, and so may react far more easily than its film. Its levels include its uptake of water, which is taken to be fast, so they aren't like for like with a nonmetal's. It can take up only the case's own few waters, which it shares with any second metal, so it may still have too few. The etchant is met in ammonium fluoride and buffered HF. Clusters and etchants are crossed systematically, so this needn't be a workable etch, and one step's rate isn't a film's etch rate.", "cluster_smiles": "[OH][Zn](<-[OH2])(<-[OH2])[O:2][Ga:1]([OH])([OH])<-[OH2]", "etchant_smiles": "[F-:3]", "numbered_atoms": "1 is the centre, 2 leaves it, and 3 or an atom like it attacks. Protons on N, O, S and halogens are free to move, so the names are of the starting forms.", "total_charge": -1, "method": {"search": "A learned potential (OrbMol-v2), with a correction for the solvent that we fitted to DFT, searched at random for the complexes, intermediates and saddles, with protons passing directly or by way of the other molecules. It kept only paths on which the named etchant breaks the named bond, though a water may bind the centre too, and which leave the cluster's other bonds whole. So an attack by another of the molecules, on another bond or on a capping group may be faster. It also left out structures with a further bridge to a metal, which can be much lower. Most of that search ran on a quicker network that we taught to copy the potential, which then refined the lowest. A second search tried more of the waters on each metal, and other ways of sharing them and their protons, at the minima and saddles of the likelier paths, and a third did so again at those that then seemed to decide the barrier. DFT converged those that seemed clearly lower, and ωB97M-V chose among them. B3LYP-D4 binds each of a metal's ligands about 10 kJ/mol more weakly than ωB97M-V. That, and its liking for H₃O⁺, were then allowed for in choosing those forms, the paths and the side wells. All structures are closed shells, so no path by way of radicals, or of the solid's own electrons and holes, was searched.", "structures_and_vibrations": "B3LYP-D4 in PySCF, in a C-PCM continuum of water with SMD's radii (but at least 2 Å for metals), then converged the lowest candidates, followed each saddle downhill to both its ends by relaxations in short steps, and gave the vibrations, by differences of its forces. Its basis is def2-SVP on H to F, and def2-TZVP on heavier atoms without the main groups' f functions, with diffuse functions on N, chalcogens and halogens. Every structure, vibration and energy here is from DFT or beyond. ", "energies": "Final energies are single points by PySCF, in the def2-TZVPD basis with density fitting, in SMD's continuum of water at 25 °C, with SMD18's radii for Br and I and at least 2 Å for each metal. Elements past Kr have def2's scalar-relativistic core potentials, and there is no other relativity, no spin–orbit coupling and no counterpoise correction. The second continuum is C-PCM, with 1.2 times the van der Waals radii (1.32 Å for H, and at least 2.4 Å for metals) and no surface tensions. The values in a vacuum are on the same structures. There most ions with two or more negative charges don't bind their last electrons, which only the basis holds in. CCSD(T) is a composite estimate of its basis limit in a vacuum, with ωB97M-V's solvation energy added: Hartree–Fock in quadruple zeta, MP2's correlation extrapolated from triple and quadruple zeta (both by PySCF), and Psi4's DLPNO-CCSD(T) less its local MP2 in triple zeta, with its normal cut-offs, but for a tight one on pairs and looser ones on triples. The bases are jun-cc-pV(n+d)Z for H, B to F and Al to Cl, cc-pwCVnZ for the d block, and aug-cc-pwCVnZ less its highest diffuse shell for the heavier p block, with core potentials from Cu on. The d block's outer cores and the heavier p block's d shells are correlated, and other cores are frozen. On 14 small reactions of ours, the local approximation was 0.014 eV (0.6% of their mean size) from canonical CCSD(T) on average, and at most 0.04 eV (3%), and bound every complex a little too weakly.", "charges_and_bond_orders": "Charges, Wiberg's bond orders (both in intrinsic atomic orbitals) and frontier levels are ωB97M-V's in SMD. Atoms are numbered by their lines in that point's own structure, and angles are in degrees.", "free_energies": "A free energy adds to each method's energy the zero-point and thermal terms of a rigid rotor and harmonic oscillator, with Grimme's free-rotor entropy for soft modes, at 1 mol/L. Each state is the lowest arrangement that was found for it, with no symmetry number or entropy of conformers, so values are for one bond. Changes of conformer and of hydrogen bonds, the moves of protons away from an intermediate's centre or within the reactants' and products' complexes, and a metal's uptake of water are all taken to be fast.", "barriers_and_rates": "The barrier is the largest rise in free energy along the path, from the separate reactants, their complex, or any intermediate that is reached before that rise's top. B3LYP-D4, with estimated thermal terms, judges which minima off the path are so reached. But where such a minimum seemed deep enough to raise the barrier, and its way in lay within about 30 kJ/mol of that top, ωB97M-V at 25 °C settles it for all methods. Every method's barrier is along the path that is lowest by ωB97M-V, which needn't be its own lowest. Rates are Eyring's, with no tunnelling or recrossing. The continuum is that of pure water at 25 °C at every temperature, which is a rough stand-in for a hot or concentrated bath, and its own entropy is counted in the energy. Bringing molecules together costs a gas's entropy here, so a barrier from the separate reactants probably grows too fast with temperature, by roughly 15 kJ/mol in 100 K, and these rates give no reliable activation energy."}, "known_errors": "These calculations missed their check against measurements, in every method. On 31 measured rates of molecules in water, ωB97M-V's barriers are 13 kJ/mol (17%) off on average, which is over a hundredfold in rate. It orders 49 of 53 clearly different pairs of molecules' rates rightly, but its differences are about as far off as the measured ones are large. Against 19 etch rates of Si, Ge and their compounds, each taken as one site's barrier, it's 27 kJ/mol (30%) off, and orders only 16 of 21 clear pairs rightly, so it doesn't predict selectivities. Its 22 activation energies are 30 kJ/mol (51%) too low on average. No molecule tested an oxidation, fluoride's attack on Si, or any bond of Si or Ge but Si–O, and nothing tested HfO₂, ZrO₂, a low-k film or any III–V compound but AlN. For metals, ωB97M-V's barriers are 15 kJ/mol (29%) too low on average for eight exchanges on dissolved Al and Ga. Against nine etch rates of metals' oxides they are 44 (54%) too low, and order only 8 of 14 clear pairs rightly. In our own tests, three new searches in place of the one, with an earlier and less thorough way of following them up, moved 102 barriers by 4 kJ/mol (6%) on average, 13 of them by over 10, and by at most 26. Converging and vibrating the structures again in a triple-zeta basis on every atom moved 21 smaller cases' barriers by 1.2 kJ/mol (1.4%) on average, and by at most 4. The forces leave out the grid's response. Adding it, on a finer grid, moved 34 structures' free energies by 0.3 kJ/mol on average (0.4% of a typical barrier), and by at most 3.", "separate_reactants": {"about": "The zero of every level is the cluster alone at 1 mol/L, and the etchant together with its waters at 1 mol/L, each in the continuum. The cluster's form has OH(Ga) and OH(Ga)(Zn) in place of the named form's O(Ga)(Zn) and OH₂(Ga), since none was found that is clearly lower by ωB97M-V. Its metal has taken up no more water there, so the other levels include any that it then binds.", "cluster": {"centre": "Ga6", "centre's_charge": 1.37, "centre's_neighbours": [{"atoms": "Ga6–O5", "group": "OH(Zn), which leaves", "length_ang": 1.907, "bond_order": 0.54, "charge": -0.97, "hydrogen_bonds_accepted": 0}, {"atoms": "Ga6–O7", "group": "OH", "length_ang": 1.865, "bond_order": 0.61, "charge": -0.89, "hydrogen_bonds_accepted": 1, "angle_from_the_leaving_atom": 97}, {"atoms": "Ga6–O8", "group": "OH", "length_ang": 1.834, "bond_order": 0.72, "charge": -0.93, "hydrogen_bonds_accepted": 0, "angle_from_the_leaving_atom": 114}, {"atoms": "Ga6–O9", "group": "OH", "length_ang": 1.868, "bond_order": 0.61, "charge": -0.89, "hydrogen_bonds_accepted": 1, "angle_from_the_leaving_atom": 106}], "highest_filled_eV": -10.347, "lowest_empty_eV": 0.293}, "etchant_with_its_waters": {"molecules": "F⁻ + 3 H₂O", "highest_filled_eV": -11.043, "imaginary_modes_counted_as_real_per_cm": ["44i"]}}, "mechanism": "binding first: the metal takes a new group, beside its waters or in place of one, and the bond breaks afterwards", "lowest_path_found": [{"point": "the reactants' complex", "molecules": "GaZnH₉O₇ + F⁻ + 3 H₂O", "free_energy_at_25_C_kJ_per_mol": {"ωB97M-V": 3.4, "PBE0-D3(BJ)": -1.6, "r²SCAN-D4": -9.3, "LC-ωPBE-D3(BJ)": 7.6, "ωB97M-V in C-PCM": -3.3}, "energy_without_thermal_terms_by_ωB97M-V_kJ_per_mol": -80.5, "centre": "Ga6", "centre's_charge": 1.35, "centre's_neighbours": [{"atoms": "Ga6–O5", "group": "OH(Zn), which leaves", "length_ang": 1.881, "bond_order": 0.58, "charge": -0.99, "hydrogen_bonds_accepted": 0}, {"atoms": "Ga6–O7", "group": "OH", "length_ang": 1.855, "bond_order": 0.66, "charge": -0.91, "hydrogen_bonds_accepted": 1, "angle_from_the_leaving_atom": 111}, {"atoms": "Ga6–O8", "group": "OH", "length_ang": 1.86, "bond_order": 0.63, "charge": -0.9, "hydrogen_bonds_accepted": 1, "angle_from_the_leaving_atom": 109}, {"atoms": "Ga6–O9", "group": "OH", "length_ang": 1.869, "bond_order": 0.62, "charge": -0.88, "hydrogen_bonds_accepted": 1, "angle_from_the_leaving_atom": 100}]}, {"point": "saddle 1", "what": "Between the two ends of its descents, Ga6–F10 forms.", "unstable_mode_per_cm": "76i", "that_mode_mostly_changes": ["Ga6–F10"], "free_energy_at_25_C_kJ_per_mol": {"ωB97M-V": 26.3, "PBE0-D3(BJ)": 27.6, "r²SCAN-D4": 14.8, "LC-ωPBE-D3(BJ)": 34.4, "ωB97M-V in C-PCM": 13.6}, "energy_without_thermal_terms_by_ωB97M-V_kJ_per_mol": -59.2, "centre": "Ga6", "centre's_charge": 1.3, "centre's_neighbours": [{"atoms": "Ga6–O5", "group": "OH(Zn), which leaves", "length_ang": 1.896, "bond_order": 0.55, "charge": -0.98, "hydrogen_bonds_accepted": 0}, {"atoms": "Ga6–O7", "group": "OH", "length_ang": 1.893, "bond_order": 0.58, "charge": -0.9, "hydrogen_bonds_accepted": 1, "angle_from_the_leaving_atom": 95}, {"atoms": "Ga6–O8", "group": "OH", "length_ang": 1.85, "bond_order": 0.68, "charge": -0.95, "hydrogen_bonds_accepted": 0, "angle_from_the_leaving_atom": 114}, {"atoms": "Ga6–O9", "group": "OH", "length_ang": 1.871, "bond_order": 0.6, "charge": -0.9, "hydrogen_bonds_accepted": 1, "angle_from_the_leaving_atom": 116}, {"atoms": "Ga6–F10", "group": "F", "length_ang": 2.61, "bond_order": 0.14, "charge": -0.68, "hydrogen_bonds_accepted": 2, "angle_from_the_leaving_atom": 83}]}, {"point": "intermediate 1", "what": "an intermediate with the bond whole, and a new group other than water on the metal", "molecules": "GaZnH₉O₇F⁻ + 3 H₂O", "free_energy_at_25_C_kJ_per_mol": {"ωB97M-V": 4.1, "PBE0-D3(BJ)": 5.8, "r²SCAN-D4": -10.9, "LC-ωPBE-D3(BJ)": 12.6, "ωB97M-V in C-PCM": -11.3}, "energy_without_thermal_terms_by_ωB97M-V_kJ_per_mol": -78.4, "centre": "Ga6", "centre's_charge": 1.32, "centre's_neighbours": [{"atoms": "Ga6–O5", "group": "OH(Zn), which leaves", "length_ang": 1.909, "bond_order": 0.54, "charge": -0.97, "hydrogen_bonds_accepted": 0}, {"atoms": "Ga6–O7", "group": "OH₂", "length_ang": 2.101, "bond_order": 0.33, "charge": -0.74, "hydrogen_bonds_accepted": 0, "angle_from_the_leaving_atom": 84}, {"atoms": "Ga6–O8", "group": "OH", "length_ang": 1.861, "bond_order": 0.66, "charge": -0.95, "hydrogen_bonds_accepted": 0, "angle_from_the_leaving_atom": 117}, {"atoms": "Ga6–O9", "group": "OH", "length_ang": 1.882, "bond_order": 0.59, "charge": -0.89, "hydrogen_bonds_accepted": 1, "angle_from_the_leaving_atom": 125}, {"atoms": "Ga6–F10", "group": "F", "length_ang": 1.95, "bond_order": 0.42, "charge": -0.66, "hydrogen_bonds_accepted": 1, "angle_from_the_leaving_atom": 90}]}, {"point": "saddle 2", "what": "Between the two ends of its descents, Ga6–O5 breaks.", "unstable_mode_per_cm": "94i", "that_mode_mostly_changes": ["O5–Ga6"], "free_energy_at_25_C_kJ_per_mol": {"ωB97M-V": 27.8, "PBE0-D3(BJ)": 24.4, "r²SCAN-D4": 15.0, "LC-ωPBE-D3(BJ)": 34.2, "ωB97M-V in C-PCM": 5.8}, "energy_without_thermal_terms_by_ωB97M-V_kJ_per_mol": -50.2, "centre": "Ga6", "centre's_charge": 1.36, "centre's_neighbours": [{"atoms": "Ga6–O5", "group": "OH(Zn), which leaves", "length_ang": 2.906, "bond_order": 0.11, "charge": -1.03, "hydrogen_bonds_accepted": 2}, {"atoms": "Ga6–O7", "group": "OH", "length_ang": 1.868, "bond_order": 0.6, "charge": -0.89, "hydrogen_bonds_accepted": 1, "angle_from_the_leaving_atom": 81}, {"atoms": "Ga6–O8", "group": "OH", "length_ang": 1.872, "bond_order": 0.59, "charge": -0.89, "hydrogen_bonds_accepted": 1, "angle_from_the_leaving_atom": 79}, {"atoms": "Ga6–O9", "group": "OH", "length_ang": 1.843, "bond_order": 0.68, "charge": -0.95, "hydrogen_bonds_accepted": 0, "angle_from_the_leaving_atom": 71}, {"atoms": "Ga6–F10", "group": "F", "length_ang": 1.856, "bond_order": 0.53, "charge": -0.67, "hydrogen_bonds_accepted": 0, "angle_from_the_leaving_atom": 174}]}, {"point": "the products' complex", "molecules": "ZnH₆O₄ + GaH₃O₃F⁻ + 3 H₂O", "free_energy_at_25_C_kJ_per_mol": {"ωB97M-V": 21.5, "PBE0-D3(BJ)": 13.9, "r²SCAN-D4": 8.0, "LC-ωPBE-D3(BJ)": 26.6, "ωB97M-V in C-PCM": 2.8}, "energy_without_thermal_terms_by_ωB97M-V_kJ_per_mol": -63.7, "centre": "Ga6", "centre's_charge": 1.41, "centre's_neighbours": [{"atoms": "Ga6–O5", "group": "OH₂(Zn), which leaves", "length_ang": 3.614, "bond_order": 0, "charge": -0.86, "hydrogen_bonds_accepted": 0}, {"atoms": "Ga6–O7", "group": "OH", "length_ang": 1.867, "bond_order": 0.6, "charge": -0.86, "hydrogen_bonds_accepted": 2}, {"atoms": "Ga6–O8", "group": "OH", "length_ang": 1.853, "bond_order": 0.65, "charge": -0.9, "hydrogen_bonds_accepted": 1}, {"atoms": "Ga6–O9", "group": "OH", "length_ang": 1.851, "bond_order": 0.64, "charge": -0.89, "hydrogen_bonds_accepted": 1}, {"atoms": "Ga6–F10", "group": "F", "length_ang": 1.837, "bond_order": 0.56, "charge": -0.65, "hydrogen_bonds_accepted": 0}]}], "barrier": {"at_25_C_kJ_per_mol": {"ωB97M-V": 27.8, "PBE0-D3(BJ)": 29.2, "r²SCAN-D4": 25.9, "LC-ωPBE-D3(BJ)": 34.4, "ωB97M-V in C-PCM": 17.1}, "range_over_the_methods_kJ_per_mol": 17.3, "that_range_as_percent_of_ωB97M-V's_barrier": 62, "by_ωB97M-V_it_runs": "from the separate reactants to saddle 2", "its_parts_by_ωB97M-V_kJ_per_mol": {"energy_in_a_vacuum": -175.0, "the_continuum": 124.8, "zero_point_energy": 13.3, "thermal_enthalpy": -6.2, "minus_T_times_entropy": 70.9}, "the_same_rise_by_the_structures'_B3LYP-D4_kJ_per_mol": 25.7}, "rates": [{"celsius": 25, "barrier_by_ωB97M-V_kJ_per_mol": 27.8, "log10_of_the_rate_per_second_with_1_mol_per_L_of_etchant": {"ωB97M-V": 7.9, "PBE0-D3(BJ)": 7.7, "r²SCAN-D4": 8.3, "LC-ωPBE-D3(BJ)": 6.8, "ωB97M-V in C-PCM": 9.8}}, {"celsius": 80, "barrier_by_ωB97M-V_kJ_per_mol": 40.3, "log10_of_the_rate_per_second_with_1_mol_per_L_of_etchant": {"ωB97M-V": 6.9, "PBE0-D3(BJ)": 6.9, "r²SCAN-D4": 8.8, "LC-ωPBE-D3(BJ)": 5.9, "ωB97M-V in C-PCM": 8.9}}], "net_reaction": {"about": "That bond's reaction with the neutral reagent, between separate molecules in the continuum with no explicit water, each at 1 mol/L but for water, which is pure. The form of [OH][Zn](<-[OH2])(<-[OH2])[O][Ga]([OH])([OH])<-[OH2] that is used has OH(Ga) and OH(Ga)(Zn) in place of the named form's O(Ga)(Zn) and OH₂(Ga), since none was found that is clearly lower by ωB97M-V. Against eight measured equilibria, ωB97M-V's net reactions are 28 kJ/mol (109%) too favourable for the four in which HF replaces a borate's OH, and 6 (47%) off on average for the rest. Against the NBS tables (Wagman et al., J. Phys. Chem. Ref. Data 11, Suppl. 2, 1982), ωB97M-V in SMD hydrates a lone HF 14 kJ/mol (43%) too weakly, and a water 4 kJ/mol (16%) too strongly, which by itself makes the side with HF too high.", "smiles": "F + [OH][Zn](<-[OH2])(<-[OH2])[O][Ga]([OH])([OH])<-[OH2] >> [OH][Ga]([OH])(<-[OH2])[F] + [OH][Zn]([OH])(<-[OH2])<-[OH2]", "free_energy_at_25_C_kJ_per_mol": {"ωB97M-V": 22.8, "PBE0-D3(BJ)": 30.5, "r²SCAN-D4": 28.4, "LC-ωPBE-D3(BJ)": 25.2, "CCSD(T)": 21.6, "ωB97M-V in C-PCM": 46.2}, "energy_without_thermal_terms_by_ωB97M-V_kJ_per_mol": 54.6}, "starts_in_the_search": 11488, "series": ["Ga(OH)₂(H₂O) bound to a metal through O, in which what changes is the group that leaves", "Ga(OH)₂(H₂O)–OZn(OH)(H₂O)₂ with each etchant"], "structures_ang": {"the separate cluster": ["O -1.766 -0.683 -3.042", "Zn -0.853 -0.131 -1.487", "O -1.655 1.372 -0.321", "O 0.998 0.694 -1.856", "O -0.300 -1.306 0.049", "Ga 0.773 -0.483 1.394", "O -0.470 0.799 1.933", "O 1.454 -1.656 2.628", "O 2.139 0.405 0.481", "H -2.630 -1.054 -2.815", "H -1.282 1.260 0.613", "H -2.621 1.342 -0.241", "H 1.544 0.648 -1.005", "H 0.982 1.625 -2.127", "H -0.065 1.530 2.424", "H 0.753 -2.093 3.135", "H 0.032 -2.173 -0.229", "H 2.968 -0.097 0.465"], "the reactants' complex": ["O 2.302 2.508 0.524", "Zn 1.595 1.001 -0.408", "O 2.813 -0.290 -1.422", "O 0.349 1.697 -1.880", "O 0.456 -0.309 0.554", "Ga -0.083 -1.941 -0.210", "O -0.828 -3.064 1.064", "O -1.385 -1.615 -1.497", "O 1.539 -2.495 -0.956", "F -1.580 1.035 1.457", "O -2.055 0.989 -1.142", "O -0.099 3.277 1.640", "O -2.649 -1.285 2.271", "H 2.924 2.231 1.212", "H 3.724 -0.327 -1.090", "H 2.417 -1.219 -1.302", "H -0.615 1.493 -1.632", "H 0.401 2.656 -2.017", "H -0.171 -3.368 1.708", "H -2.120 -2.243 -1.431", "H 1.423 -3.112 -1.694", "H -0.313 0.179 0.961", "H -1.918 0.020 -1.309", "H -1.968 1.067 -0.156", "H 0.786 3.019 1.277", "H -0.645 2.457 1.586", "H -2.277 -0.415 1.992", "H -2.024 -1.948 1.899"], "saddle 1": ["O 0.406 3.854 0.492", "Zn 0.068 2.086 -0.109", "O 1.743 1.272 -0.969", "O -1.264 1.835 -1.688", "O -0.680 0.654 1.039", "Ga -1.408 -0.929 0.291", "O -2.785 -0.045 -0.661", "O -2.199 -2.047 1.535", "O -0.416 -1.723 -1.081", "F 0.646 -2.025 1.471", "O 0.378 -0.012 -2.922", "O 2.652 -0.679 0.587", "O 0.581 -0.263 3.341", "H -0.333 4.178 1.026", "H 2.108 0.539 -0.389", "H 1.440 0.815 -1.793", "H -0.777 1.331 -2.378", "H -1.956 1.171 -1.363", "H -3.195 -0.612 -1.330", "H -1.467 -2.507 1.975", "H 0.334 -2.155 -0.641", "H -0.214 0.492 1.889", "H 0.084 -0.739 -2.291", "H 0.615 -0.435 -3.760", "H 1.885 -1.242 0.910", "H 3.239 -1.286 0.113", "H 0.623 -1.046 2.720", "H -0.107 -0.484 3.985"], "intermediate 1": ["O 1.042 2.912 1.172", "Zn 0.056 1.749 -0.012", "O 1.447 0.775 -1.203", "O -1.543 2.066 -1.074", "O -0.618 0.255 1.187", "Ga -1.330 -1.376 0.495", "O -2.702 -0.113 -0.473", "O -2.716 -2.154 1.462", "O -0.920 -2.087 -1.198", "F 0.136 -2.352 1.332", "O -0.023 -0.475 -3.078", "O 2.577 1.112 2.359", "O 2.379 -1.017 0.604", "H 1.566 3.561 0.683", "H 1.826 0.050 -0.633", "H 0.962 0.323 -1.948", "H -1.331 2.134 -2.016", "H -2.272 0.778 -0.796", "H -3.094 -0.529 -1.255", "H -2.365 -2.845 2.040", "H -0.246 -2.775 -1.097", "H 0.069 0.047 1.838", "H -0.747 0.113 -3.342", "H -0.423 -1.095 -2.395", "H 2.195 0.970 3.237", "H 2.012 1.834 1.937", "H 1.593 -1.545 0.879", "H 2.466 -0.316 1.295"], "saddle 2": ["O 2.238 2.066 0.611", "Zn 1.108 0.789 -0.278", "O 1.880 0.197 -2.109", "O 1.183 -0.976 0.766", "O -0.790 0.920 -0.660", "Ga -1.474 -1.548 -2.033", "O -0.716 -2.263 -0.483", "O -0.210 -0.832 -3.214", "O -3.009 -0.560 -1.774", "F -2.098 -3.036 -2.952", "O 0.072 -0.179 3.096", "O 1.481 2.193 3.125", "O -2.121 0.506 1.566", "H 2.180 2.936 0.191", "H 2.592 -0.457 -2.042", "H 1.110 -0.259 -2.596", "H 0.475 -1.539 0.319", "H 0.829 -0.781 1.677", "H -0.532 -3.208 -0.598", "H -0.031 -1.448 -3.941", "H -2.723 0.228 -1.284", "H -1.007 1.740 -1.125", "H 0.564 0.673 3.190", "H -0.766 0.066 2.632", "H 2.283 2.166 3.667", "H 1.804 2.181 2.167", "H -2.685 -0.261 1.387", "H -1.641 0.683 0.695"], "the products' complex": ["O 0.735 -2.834 0.342", "Zn -0.601 -1.677 -0.450", "O -2.388 -2.147 -1.017", "O 0.282 -0.544 -1.916", "O -1.005 -0.343 1.106", "Ga 1.958 1.658 0.573", "O 0.125 1.990 0.447", "O 2.507 0.788 2.114", "O 2.402 0.634 -0.903", "F 2.805 3.286 0.487", "O 0.977 -1.441 2.632", "O -1.259 1.674 -1.919", "O -3.527 0.199 -1.402", "H 1.532 -2.855 -0.207", "H -2.378 -2.668 -1.832", "H -3.984 0.410 -0.575", "H 1.138 -0.153 -1.562", "H -0.295 0.253 -2.069", "H -0.154 2.725 1.014", "H 2.473 1.368 2.890", "H 3.167 0.062 -0.736", "H -0.407 -0.659 1.831", "H 1.026 -2.008 1.811", "H 1.582 -0.678 2.462", "H -2.107 1.223 -1.680", "H -0.821 1.888 -1.061", "H -0.660 0.566 0.879", "H -3.126 -0.718 -1.256"]}, "run_times": ["search by a learned potential (OrbMol-v2) plus a model of solvation (28 atoms): 604 s on 32 vCPUs (Intel Xeon).", "convergence of saddles, with the descents to their ends, by B3LYP-D4 in C-PCM water, in PySCF, 2 runs (28 atoms): 708 to 862 s each on 16 vCPUs (AMD EPYC).", "relaxation of the lowest candidates by B3LYP-D4 in C-PCM water, in PySCF, 3 runs (28 atoms): 444 to 687 s each on 16 vCPUs (AMD EPYC).", "search by a learned potential (OrbMol-v2) plus a model of solvation, 8 runs (10 to 28 atoms): 84 to 1,397 s each on 16 vCPUs (AMD EPYC, Intel Xeon).", "vibrations by B3LYP-D4 in C-PCM water, in PySCF, 5 runs (28 atoms): 671 to 1,045 s each on 32 vCPUs (AMD EPYC, Intel Xeon).", "def2-TZVPD single points in PySCF, in four functionals in SMD water, and in ωB97M-V also in C-PCM and a vacuum, 5 runs (28 atoms): 773 to 1,420 s each on 8 vCPUs (AMD EPYC, Intel Xeon).", "relaxation of the lowest candidates by B3LYP-D4 in C-PCM water, in PySCF (18 atoms): 276 s on 8 vCPUs (AMD EPYC).", "vibrations by B3LYP-D4 in C-PCM water, in PySCF (18 atoms): 367 s on 16 vCPUs (AMD EPYC).", "relaxation of the lowest candidates by B3LYP-D4 in C-PCM water, in PySCF, 4 runs (2 to 11 atoms): 12 to 191 s each on 4 vCPUs (AMD EPYC, Intel Xeon).", "vibrations by B3LYP-D4 in C-PCM water, in PySCF, 4 runs (2 to 11 atoms): 7 to 200 s each on 4 vCPUs (AMD EPYC, Intel Xeon).", "search by a learned potential (OrbMol-v2) plus a model of solvation, 2 runs (2 to 9 atoms): 11 to 130 s each on 4 vCPUs (AMD EPYC).", "def2-TZVPD single points in PySCF, in four functionals in SMD water, and in ωB97M-V also in C-PCM and a vacuum, 5 runs (2 to 18 atoms): 11 to 334 s each on 4 vCPUs (AMD EPYC, Intel Xeon)."]}